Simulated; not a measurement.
{"formula": "Co2Mn3Fe(PO4)6", "space_group": "P1", "property": "relaxed structure and formation energy", "method": {"name": "r²SCAN+U (U = 2.3 eV on Co, 1.7 eV on Mn and 2.5 eV on Fe)", "program": "dft", "known_error": "On oxides and halides with a U in our tests, it missed measured formation enthalpies by 0.03 eV per atom and volumes by 1% on average. Its competing phases and elements may have used any of our builds. Put on one zero, their energies agreed within 0.13 meV per atom in nine of ten, but about one magnetic run in fifty ended in another state."}, "notes": ["A learned potential took the relaxation's first steps, and DFT finished it. No distortion of lower symmetry was looked for, except any that an order of spins or orbitals brings, so the crystal may be unstable against one.", "The hull is built from a list of measured and predicted phases of these elements, in the same method. Most of those were relaxed by a learned potential and then loosely by DFT, which in a few left the potential's cell as it was.", "The energies of the metals with a U, and of O₂, F₂ and Cl₂, each have a shift that is fitted to measured formation enthalpies.", "A label such as Co1 counts that element's sites, in the structure's order.", "The formation energy is relative to Co's fitted energy, Mn's fitted energy, Fe's fitted energy, black P (measured enthalpies usually start from red P or else from white P, which lies higher) and O₂'s fitted energy.", "In our tests on oxides, the gap in r²SCAN with a U missed measured ones by 0.5 eV on average, and was about as often too wide as too narrow.", "r²SCAN+U can choose the wrong magnetic order, or give one to a crystal that really has none.", "With a U, an order of the d orbitals can distort a crystal far more than it really does."], "caution": "Some of these results are doubtful; see the notes after them.", "structure": {"cell": {"a": 8.294, "b": 8.377, "c": 8.427, "alpha": 119.57, "beta": 90.34, "gamma": 119.02}, "sites": [["Co", "1a", 0, 0, 0], ["Co", "1a", 0.4953, 0.9961, 0.4946], ["Mn", "1a", 0.1337, 0.7081, 0.8516], ["Mn", "1a", 0.6392, 0.7124, 0.3544], ["Mn", "1a", 0.8543, 0.2803, 0.1369], ["Fe", "1a", 0.3541, 0.2846, 0.6388], ["P", "1a", 0.0363, 0.7795, 0.5312], ["P", "1a", 0.2467, 0.4972, 0.0402], ["P", "1a", 0.4595, 0.2144, 0.2488], ["P", "1a", 0.5406, 0.7938, 0.7477], ["P", "1a", 0.7466, 0.4958, 0.9574], ["P", "1a", 0.9461, 0.1962, 0.4468], ["O", "1a", 0.0434, 0.8088, 0.7287], ["O", "1a", 0.0806, 0.318, 0.061], ["O", "1a", 0.1093, 0.1713, 0.4788], ["O", "1a", 0.1931, 0.6306, 0.0086], ["O", "1a", 0.2361, 0.9548, 0.5477], ["O", "1a", 0.2609, 0.053, 0.0924], ["O", "1a", 0.3028, 0.3683, 0.8803], ["O", "1a", 0.3775, 0.8186, 0.8031], ["O", "1a", 0.4092, 0.6722, 0.2404], ["O", "1a", 0.4506, 0.1733, 0.4087], ["O", "1a", 0.5104, 0.5791, 0.6942], ["O", "1a", 0.5108, 0.4475, 0.3291], ["O", "1a", 0.5612, 0.8282, 0.5805], ["O", "1a", 0.5868, 0.313, 0.7609], ["O", "1a", 0.6149, 0.1817, 0.1708], ["O", "1a", 0.6758, 0.6091, 0.1162], ["O", "1a", 0.7427, 0.9794, 0.911], ["O", "1a", 0.7439, 0.0059, 0.4201], ["O", "1a", 0.8206, 0.3809, 0.9986], ["O", "1a", 0.8801, 0.8158, 0.4941], ["O", "1a", 0.9104, 0.6848, 0.948], ["O", "1a", 0.9295, 0.1645, 0.2466], ["O", "1a", 0.969, 0.4044, 0.6036], ["O", "1a", 0.992, 0.5539, 0.3714]], "relaxed_in": "r²SCAN+U (U = 2.3 eV on Co, 1.7 eV on Mn and 2.5 eV on Fe)", "before_relaxation": {"source": "a calculated one from the Alexandria database", "space_group": "R3", "cell": {"a": 8.594, "c": 20.531}, "sites": [["Co", "3a", 0, 0, 0], ["Co", "3a", 0, 0, 0.4977], ["Mn", "3a", 0, 0, 0.1411], ["Mn", "3a", 0, 0, 0.641], ["Mn", "3a", 0, 0, 0.8564], ["Fe", "3a", 0, 0, 0.3547], ["P", "9b", 0.0374, 0.3703, 0.9139], ["P", "9b", 0.043, 0.6685, 0.4158], ["O", "9b", 0.0003, 0.1986, 0.3089], ["O", "9b", 0.0009, 0.2026, 0.1846], ["O", "9b", 0.0069, 0.8116, 0.8114], ["O", "9b", 0.0174, 0.1776, 0.9223], ["O", "9b", 0.0192, 0.8357, 0.4256], ["O", "9b", 0.1423, 0.677, 0.3533], ["O", "9b", 0.1647, 0.4901, 0.2396], ["O", "9b", 0.1675, 0.6864, 0.7397]]}}, "values": {"formation_energy_eV_per_atom": -2.164, "energy_above_hull_meV_per_atom": 26, "band_gap_eV": 0.76, "gap_is_direct": false, "least_direct_gap_eV": 0.84, "density_g_per_cm3": 3.58, "volume_Å3_per_atom": 11.71, "magnetic_order": "ferrimagnetic", "kind_of_order_is_decided_in_this_method": false, "net_moment_μB_per_formula_unit": 5.0, "dimensions_of_bonding": 3, "is_polar": true, "nearest_neighbours_Å": {"P–O": 1.49, "Mn–O": 1.83, "Fe–O": 1.92, "Co–O": 2.05}, "neighbours": {"Co1 and Co2": "6 O at 2.05 to 2.21 Å", "Mn1": "6 O at 1.89 to 2.19 Å [MnO₆ octahedron, uneven bonds, angles 78 to 100°]", "Mn2 and Mn3": "6 O at 1.83 to 1.95 Å [MnO₆ octahedron, angles 79 to 97°]", "Fe": "6 O at 1.92 to 2.11 Å [FeO₆ octahedron, uneven bonds, angles 78 to 101°]", "P1, P2, P3, P4, P5 and P6": "4 O at 1.49 to 1.57 Å", "O1, O2, O9, O13, O17, O18, O21 and O22": "1 P at 1.55 to 1.57 Å, 1 Mn at 1.91 to 1.99 Å and 1 Co at 2.13 to 2.21 Å", "O3, O7 and O11": "1 P at 1.50 to 1.51 Å and 1 Fe at 1.92 to 1.93 Å (P–O–Fe 150 to 152°)", "O4, O8, O12, O15, O16, O19, O20, O23 and O24": "1 P at 1.49 to 1.53 Å and 1 Mn at 1.83 to 2.01 Å (P–O–Mn 150 to 156°)", "O5, O10 and O14": "1 P at 1.53 to 1.54 Å, 1 Co at 2.09 to 2.19 Å and 1 Fe at 2.03 to 2.11 Å", "O6": "1 P at 1.53 Å, 1 Co at 2.05 Å and 1 Mn at 2.19 Å"}, "shortest_distances_of_other_pairs_Å": {"Co–Mn": 2.9, "Co–Fe": 2.92}, "lowest_mixture_of_other_formulas": [{"formula": "MnPO4", "space_group": "P2_1/c", "share_of_atoms": 0.458, "formation_energy_eV_per_atom": -2.34, "structure_is_by_analogy": true}, {"formula": "Co3Fe4(PO4)6", "space_group": "P-1", "share_of_atoms": 0.257, "formation_energy_eV_per_atom": -2.156, "structure_is_from": "the Materials Project"}, {"formula": "Co2P2O7", "space_group": "P2_1/c", "share_of_atoms": 0.191, "formation_energy_eV_per_atom": -2.133, "structure_is_from": "the Materials Project"}, {"formula": "MnP2O7", "space_group": "P-1", "share_of_atoms": 0.069, "formation_energy_eV_per_atom": -2.249, "structure_is_from": "the Materials Project"}, {"formula": "O2", "share_of_atoms": 0.024}], "energy_above_that_mixture_meV_per_atom": 26}, "notes_on_the_results": {"notes": ["The crystal's relaxation began in space group R3 with 36 atoms in the primitive cell, and didn't keep that symmetry.", "Through its 6 O, Co1 shares faces with 2 Mn, and corners with 6 P. Through its 6 O, Co2 shares faces with 1 Mn and 1 Fe, and corners with 6 P. Through its 6 O, each Mn shares a face with 1 Co, and corners with 6 P. Through its 6 O, Fe shares a face with 1 Co, and corners with 6 P. Through its 4 O, each P shares corners with 2 Co, 3 Mn and 1 Fe.", "No other structure of this formula was found to lie lower.", "The magnetic order is undecided, since the lowest states are too close to rank with confidence.", "Occupations of the d shells' natural orbitals, out of 1 for each spin, with U = 2.3 eV on Co and 2.5 eV on Fe and 1.7 eV on Mn: Co1, majority 1.00 × 3, 0.99 × 2 and minority 1.00, 0.99, 0.10, 0.09, 0.03; Co2, majority 1.00 × 2, 0.99 × 3 and minority 1.00, 0.99, 0.10, 0.08, 0.03; Mn1, majority 1.00, 0.99 × 2, 0.97, 0.39 and minority 0.22, 0.15, 0.08, 0.07, 0.06; Mn2, majority 0.99 × 3, 0.47, 0.45 and minority 0.29 × 2, 0.15, 0.14, 0.12. Other sites are left out.", "The electrons with a U may settle in several states, and this is the lowest that a search found in this cell. The orbitals with a U have less symmetry than the starting structure, and the atoms were free to follow.", "The band gap is indirect, from the zone-boundary point k = (0.5, −0.5, 0) to the zone-boundary point k = (0, 0.5, 0). Both edges of the gap belong to the majority spin. The least direct gap within one spin lies at a point near k = (0.01, 0.33, −0.01). Here k is in the reciprocal axes of the conventional cell."]}, "run_times": {"relaxation_and_ground_state": ["The learned potential PET-OMat, first guess at the structure, which DFT may not use (36 atoms): 16 s on 4 vCPUs (AMD EPYC).", "r²SCAN+U single point, 2 runs (36 atoms, 3×3×3 k-mesh, spin-polarised): 1.9 to 2.4 min each on 16 vCPUs (AMD EPYC).", "r²SCAN+U search for the lowest filling of the orbitals, 3 runs (36 atoms, spin-polarised, light settings): from 7.1 min to 25 min (both of those: 8 k-points) on 4 vCPUs (AMD EPYC), summing to 57 min.", "r²SCAN+U single point, 64 runs (spin-polarised): from 21 s (36 atoms, 3×3×3 k-mesh, light settings) to 9.2 min (72 atoms, 60 k-points) on 16 vCPUs, summing to 92 min.", "r²SCAN+U relaxation, 10 runs (spin-polarised): from 3.4 min (36 atoms, 3×3×3 k-mesh, 10 steps) to 17 min (36 atoms, 48 k-points, 21 steps) on 16 vCPUs (AMD EPYC), summing to 71 min.", "r²SCAN+U single point with band energies, 3 runs (36 atoms, 120 k-points, spin-polarised): from 1.9 min (bands at 15 k-points) to 4.6 min (bands at 230 k-points) on 16 vCPUs (AMD EPYC), summing to 8.9 min.", "Together these used 51 vCPU-hours."]}}